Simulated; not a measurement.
{"formula": "Au3GaSn", "space_group": "C2/m", "property": "Bader charges", "method": {"name": "r²SCAN, with Bader's analysis of the density", "program": "our DFT code", "known_error": "In our tests on over 100 crystals, our DFT code's and VASP's mean charges of an element differed by 0.01 e in the median, and by about 0.3 e at most, in perchlorates, where our DFT code's match a calculation with all the electrons."}, "notes": ["Sites are numbered by element in the order of the structure's list, and are given only where an element's atoms differ by 0.05 e or more.", "A Bader charge is not an oxidation state: in a salt it's usually smaller, and in an alloy it also counts how the atoms share the space.", "Our own script averages the atoms' charges, and gives any maximum of the density on a bond between two like atoms of a non-metal or metalloid to those atoms.", "Electrons between the atoms, as in an electride, count as an atom's unless the density has a maximum there.", "The values leave out spin–orbit coupling."], "values": {"mean_charges_e": {"Au": -0.51, "Ga": 0.74, "Sn": 0.78}, "charges_of_unlike_sites_e": {"Au1": -0.52, "Au2": -0.37, "Au3": -0.62}, "mean_basin_volumes_Å3": {"Au": 22.5, "Ga": 13.5, "Sn": 19.8}}, "structure": {"cell": {"a": 13.639, "b": 3.805, "c": 9.119, "beta": 121.45}, "sites": [["Au", "4i", 0.1032, 0, 0.4734], ["Au", "4i", 0.2354, 0, 0.2959], ["Au", "4i", 0.3856, 0, 0.9898], ["Ga", "4i", 0.4131, 0, 0.7267], ["Sn", "4i", 0.1354, 0, 0.8035]], "relaxed_in": "r²SCAN", "starting_structure": "a calculated one from the Alexandria database"}, "ground_state": {"method": "r²SCAN", "program": "our DFT code", "energy_above_hull_meV_per_atom": 44, "magnetic_order": "none"}, "run_times": {"this_property": ["Our DFT code, r²SCAN single point with Bader charges (10 atoms, 432 k-points): 19 s on 16 vCPUs (Intel Xeon)."]}}